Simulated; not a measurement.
{"property": "formation energy and charge levels of a defect in a 2D semiconductor or insulator", "host": "monolayer WS₂ (2H)", "formula": "WS2", "defect": "Be on a site of W", "symbol": "Be_W", "series": ["Atoms on a site of W, in monolayer WS₂, with what is put in changing", "Monolayers with Be on the site of a cation, with the host changing"], "method": "Plane-wave PAW DFT in our DFT code, on a free-standing monolayer that repeats only in its plane, with no symmetry and no vibrations. r²SCAN+rVV10 made 79 rough relaxations in a cell of 48 sites at one k-point, from different sites, remade bonds, random moves and net spins, and from the lowest neutral shapes among 120 relaxations in a learned potential. The search had no starts from the learned potential PET-MAD. In 3,051 other cases its starts gave a neutral form over 0.1 eV (4% of a typical gap) below the other first starts' in 1.0%, and such a form of another defect in 2.4%. That test covered only neutral states. r²SCAN+rVV10 relaxed the lowest few at each charge in the main cell of 108 sites at Γ, and HSE06, which has no dispersion here, relaxed the lowest few of those, and each charge's shape at the next. r²SCAN+rVV10 also tried HSE06's lowest. rev-vdW-DF2 relaxed only r²SCAN+rVV10's lowest, or failing that HSE06's. Each of these three functionals has its own lattice, which is held. Forces were brought under 0.025 eV/Å. The charges from −2 to +2 were tried. The screened hybrid is a single point on HSE06's structure. It is r²SCAN with a share of exact exchange that follows the sheet's calculated screening, from 7% at short range to 100% at long range. Spin–orbit coupling is only in the values that name it, which are single points with any moment along the normal. Each listed charge's lowest state in the main cell was tested by our DFT code's search for lower electronic states. A charged cell is corrected to a lone defect by our own form of the dielectric-slab correction (after Komsa and others, Phys. Rev. X 4, 031044), with r²SCAN+rVV10's static polarisabilities and the far atoms' potentials. The large cell has 243 sites.", "lab_check_and_known_error": "This kind missed its lab check for levels, sites and ionisation energies, and passed it for the type of doping. The levels were measured by tunnelling in Mo and W dichalcogenides on substrates, while these sheets are free, and are themselves uncertain by 0.1 to 0.35 eV. With spin–orbit shifts added, HSE06's one-electron levels missed 21 measured depths by 0.30 eV on average (14% of the gap, against a mark of 10%), mostly by being shallower, and ordered 87% of clearly different pairs rightly. Its charge transition levels missed 12 by 0.29 eV (15%), the screened hybrid's by 0.27 (14%), and both ordered only 55% rightly. HSE06 had the measured type of doping in 24 of 26 cases, and the site, shape or spin in 10 of 14, some of them measured on thicker crystals, and two hosts' ionisation energies missed by 3% on average. Before doubtful measurements were set aside those were 25 of 29, 10 of 15 and, for three hosts, 6%. No formation energy was checked against a measurement. In r²SCAN+rVV10, and mostly in Mo and W dichalcogenides, a cell about twice as large moved formation energies and levels by 0.02 eV on average (under 1% of the mean energy or gap), though a shallow carrier's can move by 0.2. In that functional VASP repeated 49 formation energies to 0.02 eV on average (0.7% of their mean size), and 99 levels to under 0.01 eV (0.3% of the gap). In 59 cases from across this kind, a search with three times the starts found an HSE06 state that was over 0.1 eV lower (4% of a typical gap) at 10 of 195 charges, by up to 0.85 eV, though at none in a Mo or W dichalcogenide.", "definitions": "A defect counts as named while its guests stay near their sites and no other atom leaves its own by most of a bond. Other defects of the same atoms, such as swaps, weren't searched in full. Charge transition levels are thermodynamic, between the lowest shapes and spins found at each charge, and include the weakly screened energy of charging a sheet in vacuum. Of the band gaps, only the screened hybrid's and G₀W₀'s have that energy too, so a level just beyond another method's edge (a negative depth) can be inside a free sheet's gap. The screened hybrid's depths can be a few tenths of an eV too large, as its gap is mostly wider than G₀W₀'s and lacks spin–orbit coupling. A substrate or a dielectric would narrow the gap, and make donors and acceptors shallower. A carrier spreads over the cell if its mean weight on the outer half of the atoms is over 60% of that on all. A charge that is only such a carrier isn't counted, and a method that doesn't hold a charge has no value for its levels. A defect that is positive at mid-gap acts as a donor, and one that is negative as an acceptor, while a neutral one may still be a deep trap. There two charges are given where a level lies within 0.1 eV, and a neutral defect's spread carrier counts as given up. The screening length is 2π times the in-plane polarisability. One-electron levels are Kohn–Sham eigenvalues above that method's valence band, aligned by the far atoms with no charge correction. They're among the ten bands on either side of the last filled one, less those that spread over the cell. Without spin or spin–orbit coupling each holds two electrons. HSE06's solid reservoirs have r²SCAN+rVV10's cells, which are scaled to its own minimum unless they hold layers, chains or molecules. In a limit that is rich in one of the host's elements, the monolayer sets the other's, and no further compound is considered. A method in which the monolayer is unstable against its elements has no such limits. Heights count from the bent sheet, and nearest atoms are in Å from the defect's middle, with z along the normal. Moments are Hirshfeld's. A small v is a vacancy.", "notes": ["Be_W(0) has another spin within 0.05 eV in HSE06, so its spin is undecided.", "Be_W(0) has opposed moments in HSE06, which favours them, so it may be a broken-symmetry stand-in for the true spin state. Its largest moment is 0.3 μB there, and 0.3 in r²SCAN+rVV10.", "Be_W(-1) is counted, in r²SCAN+rVV10 and the runs that start from it, with a net spin of 1 μB.", "Be_W(-1) has another spin within 0.05 eV in HSE06, so its spin is undecided.", "Be_W(-2) has another spin within 0.05 eV in HSE06, so its spin is undecided.", "Be_W(-2) has opposed moments in HSE06, which favours them, so it may be a broken-symmetry stand-in for the true spin state. Its largest moment is 0.4 μB there, and 0.0 in r²SCAN+rVV10.", "In HSE06 the level to the charge +2 lies well inside the valence band, and isn't listed.", "In HSE06 the charge -2 is stable over less than 0.15 eV, which is within the method's error."], "host_values": {"lattice_constants_Å": {"HSE06": [3.159], "r²SCAN+rVV10": [3.17], "rev-vdW-DF2": [3.173]}, "bonds_in_HSE06_Å": {"W–S": [2.4]}, "band_gap_eV": {"HSE06": 2.36, "screened hybrid": 2.93, "r²SCAN+rVV10": 1.97, "rev-vdW-DF2": 1.86, "r²SCAN+rVV10 with spin–orbit coupling": 1.71, "G₀W₀ from r²SCAN, on HSE06's structure": 2.7}, "valence_band_from_the_vacuum_eV": {"HSE06": -6.11, "screened hybrid": -6.43, "r²SCAN+rVV10": -5.95, "rev-vdW-DF2": -5.93, "r²SCAN+rVV10 with spin–orbit coupling": -5.72}, "static_screening_length_in_r²SCAN+rVV10_Å": 37.7, "formation_energy_eV_per_formula_unit": {"HSE06": -2.74, "r²SCAN+rVV10": -2.55, "rev-vdW-DF2": -2.49}}, "formation_energy_when_neutral_eV": {"from hcp Be and bcc W": {"HSE06": 4.84, "r²SCAN+rVV10": 4.44, "rev-vdW-DF2": 4.34, "r²SCAN+rVV10 in the large cell": 4.47}, "on the two limits": "They are lower bounds, since a guest's own compounds with the host's elements may form first, which can raise them by several eV.", "W-rich, with Be from hcp Be": {"HSE06": 4.84, "r²SCAN+rVV10": 4.44, "rev-vdW-DF2": 4.34}, "S-rich, with Be from hcp Be": {"HSE06": 2.1, "r²SCAN+rVV10": 1.89, "rev-vdW-DF2": 1.85}}, "charge_with_the_Fermi_level_at_mid_gap": {"HSE06": "0", "screened hybrid": "0", "r²SCAN+rVV10": "0", "rev-vdW-DF2": "0 or -1"}, "charges_stable_within_the_gap": {"HSE06": [1, 0, -1, -2], "screened hybrid": [1, 0, -1, -2]}, "charge_transition_levels": [{"transition": "(+1/0)", "from_the_vacuum_eV": {"HSE06": -5.89, "screened hybrid": -5.88, "r²SCAN+rVV10": -5.83, "rev-vdW-DF2": -5.86, "r²SCAN+rVV10 with spin–orbit coupling": -5.81, "r²SCAN+rVV10 in the large cell": -5.85}, "above_the_valence_band_eV": {"HSE06": 0.22, "screened hybrid": 0.55, "r²SCAN+rVV10": 0.12, "rev-vdW-DF2": 0.07, "r²SCAN+rVV10 with spin–orbit coupling": -0.09, "r²SCAN+rVV10 in the large cell": 0.1}, "below_the_conduction_band_eV": {"HSE06": 2.14, "screened hybrid": 2.37, "r²SCAN+rVV10": 1.85, "rev-vdW-DF2": 1.8, "r²SCAN+rVV10 with spin–orbit coupling": 1.8, "r²SCAN+rVV10 in the large cell": 1.87}}, {"transition": "(0/-1)", "caution": "Some of these results are doubtful; see the notes after them.", "from_the_vacuum_eV": {"HSE06": -4.79, "screened hybrid": -4.81, "r²SCAN+rVV10": -4.8, "rev-vdW-DF2": -4.9, "r²SCAN+rVV10 with spin–orbit coupling": -4.77, "r²SCAN+rVV10 in the large cell": -4.83}, "above_the_valence_band_eV": {"HSE06": 1.32, "screened hybrid": 1.62, "r²SCAN+rVV10": 1.15, "rev-vdW-DF2": 1.03, "r²SCAN+rVV10 with spin–orbit coupling": 0.95, "r²SCAN+rVV10 in the large cell": 1.12}, "below_the_conduction_band_eV": {"HSE06": 1.04, "screened hybrid": 1.31, "r²SCAN+rVV10": 0.82, "rev-vdW-DF2": 0.83, "r²SCAN+rVV10 with spin–orbit coupling": 0.76, "r²SCAN+rVV10 in the large cell": 0.85}, "notes_on_the_results": {"caution": ["At the charge -1, r²SCAN+rVV10 has another shape or spin than HSE06, and rev-vdW-DF2 starts from that."]}}, {"transition": "(-1/-2)", "caution": "Some of these results are doubtful; see the notes after them.", "from_the_vacuum_eV": {"HSE06": -3.77, "screened hybrid": -3.79, "r²SCAN+rVV10": -3.81, "rev-vdW-DF2": -3.92, "r²SCAN+rVV10 with spin–orbit coupling": -3.8, "r²SCAN+rVV10 in the large cell": -3.86}, "above_the_valence_band_eV": {"HSE06": 2.34, "screened hybrid": 2.64, "r²SCAN+rVV10": 2.14, "rev-vdW-DF2": 2.0, "r²SCAN+rVV10 with spin–orbit coupling": 1.93, "r²SCAN+rVV10 in the large cell": 2.09}, "below_the_conduction_band_eV": {"HSE06": 0.02, "screened hybrid": 0.29, "r²SCAN+rVV10": -0.17, "rev-vdW-DF2": -0.14, "r²SCAN+rVV10 with spin–orbit coupling": -0.21, "r²SCAN+rVV10 in the large cell": -0.12}, "notes_on_the_results": {"caution": ["At the charge -1, r²SCAN+rVV10 has another shape or spin than HSE06, and rev-vdW-DF2 starts from that."]}}], "agreement_of_the_methods": "HSE06, r²SCAN+rVV10 and rev-vdW-DF2 agree on the sign of the formation energy from the elements, and span 0.50 eV, or 10% of the largest. HSE06, screened hybrid, r²SCAN+rVV10 and rev-vdW-DF2 agree on its charge at mid-gap, though a level lies close to there. From the vacuum, the 4 functionals' (+1/0) levels span 0.06 eV, or 3% of HSE06's gap. From the vacuum, the 4 functionals' (0/-1) levels span 0.11 eV, or 5% of HSE06's gap. From the vacuum, the 4 functionals' (-1/-2) levels span 0.15 eV, or 6% of HSE06's gap.", "states": [{"charge": 1, "method": "HSE06", "net_spin_μB": 1, "structure": "One Be lies 1.20 Å along the normal and 0.06 Å sideways from a site of W, with 3 S at 2.01 (×2) and 2.03 Å. From it, that site's other neighbours are 3 S at 3.12 (×2) and 3.47 Å.", "largest_moments_μB": ["W 0.30", "W 0.30", "S 0.08", "W 0.05"], "Bader_charges_e": ["Be +1.66"], "one_electron_levels_in_the_gap_eV": {"HSE06": ["0.21: up, filled, 61% on W, 38% on S", "0.96: up, empty, 56% on W, 43% on S", "1.06: up, empty, 56% on W, 41% on S", "0.95 (×2): down, empty, 58% on W, 41% on S", "1.33: down, empty, 57% on W, 40% on S"], "r²SCAN+rVV10 with spin–orbit coupling": ["0.05: filled", "0.35: empty", "0.42: empty", "0.49: empty", "0.52: empty", "0.69: empty"]}, "charge_correction_eV": 0.74, "nearest_atoms": ["Be 0.00 -0.03 1.26", "S 1.71 -0.96 1.74", "S -1.71 -0.96 1.74", "S 0.00 1.98 1.57", "S 1.53 -0.85 -1.34", "S -1.53 -0.85 -1.35", "S 0.00 1.99 -1.56", "W 3.19 -0.03 0.02", "W -3.19 -0.03 0.02", "W 1.60 -2.74 0.09", "W -1.60 -2.75 0.09", "W -1.56 2.86 -0.05", "W 1.56 2.86 -0.05", "S 0.00 -3.65 1.62", "S -3.11 1.86 1.51", "S 3.11 1.86 1.51"], "next_states_found": [{"higher_by_eV": {"HSE06": 0.02}, "net_spin_μB": 1, "structure": "One Be lies 0.85 Å along the normal and 0.26 Å sideways from a site of W, with 4 S at 2.03, 2.08, 2.11 and 2.40 Å and 2 W at 3.05 and 3.09 Å. From it, that site's other neighbours are 2 S at 3.14 and 3.36 Å."}]}, {"charge": 0, "method": "HSE06", "net_spin_μB": 0, "structure": "One Be lies 0.76 Å along the normal and 0.27 Å sideways from a site of W, with 4 S at 2.03, 2.11 (×2) and 2.25 Å and 2 W at 3.02 Å. From it, that site's other neighbours are 2 S at 3.21 Å. The sheet bends by 0.1 Å across the cell.", "largest_moments_μB": ["W -0.32", "W 0.32", "W 0.31", "W -0.31"], "Bader_charges_e": ["Be +1.65"], "one_electron_levels_in_the_gap_eV": {"HSE06": ["0.33: up, filled, 60% on W, 38% on S", "1.18: up, empty, 58% on W, 40% on S", "1.40: up, empty, 58% on W, 39% on S", "0.33: down, filled, 60% on W, 38% on S", "1.18: down, empty, 58% on W, 40% on S", "1.40: down, empty, 58% on W, 39% on S"], "r²SCAN+rVV10 with spin–orbit coupling": ["0.18 (×2): filled", "0.62 (×2): empty", "0.78 (×2): empty"]}, "nearest_atoms": ["Be 0.00 0.00 -0.81", "S 1.05 -0.61 1.08", "S 1.50 -0.87 -1.88", "S -0.21 1.99 -1.49", "S -1.83 -0.81 -1.49", "S -0.20 2.10 1.60", "S -1.92 -0.87 1.60", "W 1.36 -2.62 -0.16", "W 2.95 0.13 -0.16", "W -1.74 2.95 0.12", "W -3.43 0.03 0.12", "W 1.38 2.95 0.01", "W -1.86 -2.67 0.01", "S 2.92 2.02 -1.61", "S -0.29 -3.54 -1.61"], "next_states_found": [{"higher_by_eV": {"HSE06": 0.0}, "net_spin_μB": 2, "structure": "One Be lies 0.75 Å along the normal and 0.28 Å sideways from a site of W, with 4 S at 2.03, 2.12 (×2) and 2.22 Å and 2 W at 3.01 Å. From it, that site's other neighbours are 2 S at 3.21 Å. The sheet bends by 0.1 Å across the cell."}, {"higher_by_eV": {"HSE06": 0.09}, "net_spin_μB": 2, "structure": "One Be lies 1.12 Å along the normal and 0.05 Å sideways from a site of W, with 3 S at 2.00 and 2.03 (×2) Å. From it, that site's other neighbours are 3 S at 3.04 and 3.25 (×2) Å."}]}, {"charge": -1, "method": "HSE06", "net_spin_μB": 3, "structure": "One Be lies 0.72 Å along the normal and 0.29 Å sideways from a site of W, with 4 S at 2.04, 2.11 (×2) and 2.24 Å and 2 W at 3.02 Å. From it, that site's other neighbours are 2 S at 3.17 Å.", "largest_moments_μB": ["W 0.40", "W 0.40", "W 0.32", "W 0.32", "W 0.30", "W 0.30", "S 0.12"], "Bader_charges_e": ["Be +1.66"], "one_electron_levels_in_the_gap_eV": {"HSE06": ["0.47 (×2): up, filled, 57% on W, 40% on S", "0.71: up, filled, 55% on W, 43% on S", "0.12: down, filled, 80% on S, 18% on W", "1.49 (×2): down, empty, 60% on W, 38% on S", "1.83: down, empty, 59% on W, 39% on S"], "r²SCAN+rVV10 with spin–orbit coupling": ["0.33: filled", "0.38: filled", "0.55: filled", "0.86 (×2): empty", "1.08: empty"]}, "charge_correction_eV": 0.82, "nearest_atoms": ["Be 0.00 0.00 -0.78", "S 1.06 -0.61 1.10", "S 1.49 -0.86 -1.86", "S -0.24 1.97 -1.49", "S -1.83 -0.77 -1.49", "S -0.23 2.07 1.60", "S -1.91 -0.84 1.60", "W 2.95 0.12 -0.16", "W 1.37 -2.62 -0.16", "W -1.82 2.93 0.09", "W -3.44 0.11 0.09", "W 1.33 2.95 0.02", "W -1.89 -2.63 0.02", "S 2.88 2.02 -1.60", "S -0.31 -3.51 -1.60"], "next_states_found": [{"higher_by_eV": {"HSE06": 0.0}, "net_spin_μB": 1, "structure": "One Be lies 0.72 Å along the normal and 0.29 Å sideways from a site of W, with 4 S at 2.04, 2.11 (×2) and 2.22 Å and 2 W at 3.01 Å. From it, that site's other neighbours are 2 S at 3.17 and 3.19 Å. Its moments are opposed (a broken-symmetry state), so this isn't a true gap between multiplets."}]}, {"charge": -2, "method": "HSE06", "net_spin_μB": 0, "structure": "One Be lies 0.68 Å along the normal and 0.30 Å sideways from a site of W, with 4 S at 2.04, 2.10, 2.14 and 2.19 Å and 2 W at 2.96 and 3.03 Å. From it, that site's other neighbours are 2 S at 3.07 and 3.23 Å.", "largest_moments_μB": ["W 0.36", "W -0.33", "W -0.26", "W 0.16", "S 0.12", "W 0.10", "W -0.07"], "Bader_charges_e": ["Be +1.66"], "one_electron_levels_in_the_gap_eV": {"HSE06": ["0.06: up, filled, 79% on S, 19% on W", "0.89: up, filled, 56% on W, 42% on S", "0.94: up, filled, 56% on W, 42% on S", "1.71: up, empty, 60% on W, 37% on S", "0.12: down, filled, 77% on S, 21% on W", "0.76: down, filled, 54% on W, 44% on S", "0.93: down, filled, 60% on W, 37% on S", "1.83: down, empty, 57% on W, 41% on S"], "r²SCAN+rVV10 with spin–orbit coupling": ["0.61 (×2): filled", "0.77 (×2): filled", "1.06 (×2): empty"]}, "charge_correction_eV": 3.22, "nearest_atoms": ["Be 0.00 0.00 -0.72", "S 1.02 -0.65 1.10", "S 1.45 -0.89 -1.85", "S -0.27 1.93 -1.51", "S -1.85 -0.82 -1.43", "S -0.24 2.02 1.57", "S -1.98 -0.93 1.65", "W 2.91 0.14 -0.15", "W 1.34 -2.65 -0.14", "W -1.81 2.88 0.09", "W -3.47 0.05 0.11", "W 1.35 2.88 -0.01", "W -1.93 -2.68 0.06", "S 2.89 1.99 -1.63", "S -0.34 -3.54 -1.57"], "next_states_found": [{"higher_by_eV": {"HSE06": 0.01}, "net_spin_μB": 2, "structure": "One Be lies 0.66 Å along the normal and 0.30 Å sideways from a site of W, with 4 S at 2.04, 2.09, 2.15 and 2.21 Å and 2 W at 2.95 and 3.04 Å. From it, that site's other neighbours are 2 S at 2.99 and 3.24 Å."}, {"higher_by_eV": {"HSE06": 0.11}, "net_spin_μB": 0, "structure": "One Be lies 0.80 Å sideways from a site of W, with 4 S at 2.17 Å and 2 W at 2.58 Å. From it, that site's other neighbours are 2 S at 3.13 Å."}]}], "lowest_neutral_shapes_of_the_search": [{"method": "r²SCAN+rVV10, roughly, in the small cell", "above_the_lowest_eV": 0.0, "net_spin_μB": 0, "structure": "One Be lies 1.18 Å along the normal and 0.08 Å sideways from a site of W, with 3 S at 2.00 (×2) and 2.03 Å. From it, that site's other neighbours are 3 S at 3.06, 3.08 and 3.53 Å."}, {"method": "r²SCAN+rVV10, roughly, in the small cell", "above_the_lowest_eV": 0.95, "net_spin_μB": 0, "structure": "One S lies 0.17 Å along the normal and 1.23 Å sideways from a site of W, with 1 S at 2.05 Å, 1 Be at 2.08 Å and 2 W at 2.34 Å. From it, that site's other neighbours are 4 S at 3.10 Å. One Be lies 0.22 Å along the normal and 0.85 Å sideways from a site of W, with 5 S at 2.08, 2.13, 2.16, 2.31 and 2.33 Å and 2 W at 2.51 Å. A site of S is empty, and around it W–W is 3.18 Å, against 3.17 Å in the perfect sheet. Those two sites are 2.40 Å apart."}], "run_times": ["r²SCAN+rVV10 single point in our DFT code (48 atoms): 13 s on 4 vCPUs (AMD EPYC).", "r²SCAN+rVV10 rough relaxations of the search, up to eight in turn, in our DFT code, 20 runs (48 atoms): 56 to 1,051 s each on 4 vCPUs (AMD EPYC 9755).", "relaxations with a learned potential, and not DFT (48 atoms): 3 s on one shared H100.", "r²SCAN+rVV10 single point in our DFT code, 7 runs (108 atoms): 21 to 127 s each on 16 vCPUs (AMD EPYC, AMD EPYC 9755).", "r²SCAN+rVV10 relaxation in our DFT code, 12 runs (108 atoms): 64 to 498 s each on 16 vCPUs (AMD EPYC 9755, Intel Xeon 6975P-C).", "HSE06 single point in our DFT code (108 atoms): 15 s on one H200.", "HSE06 relaxation in our DFT code, 18 runs (108 atoms): 12 to 28 s each on one H100.", "HSE06 search for a lower electronic state in our DFT code, 7 runs (108 atoms): 29 to 39 s each on one H100.", "r²SCAN+rVV10 search for a lower electronic state in our DFT code, 7 runs (108 atoms): 236 to 1,174 s each on 16 vCPUs (AMD EPYC 9755, Intel Xeon 6975P-C).", "screened hybrid single point in our DFT code (108 atoms): 20 s on one H200.", "screened hybrid single point with a search for a lower electronic state in our DFT code, 5 runs (108 atoms): 39 to 90 s each on one H100.", "rev-vdW-DF2 single point in our DFT code (108 atoms): 19 s on 16 vCPUs (AMD EPYC).", "rev-vdW-DF2 relaxation with a search for a lower electronic state in our DFT code, 5 runs (108 atoms): 63 to 292 s each on 16 vCPUs (AMD EPYC 9755, Intel Xeon 6975P-C).", "r²SCAN+rVV10 spin–orbit single point in our DFT code (108 atoms): 9 s on one H200.", "r²SCAN+rVV10 spin–orbit single point with a search for a lower electronic state in our DFT code, 5 runs (108 atoms): 15 to 45 s each on one H100.", "r²SCAN+rVV10 single point in our DFT code (243 atoms): 12 s on one H100.", "r²SCAN+rVV10 relaxation in our DFT code, 5 runs (243 atoms): 20 to 26 s each on one H100."]}